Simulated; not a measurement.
{"film": "amorphous In–Zn oxide (In:Zn = 1:1)", "defect": "two H in an oxygen vacancy", "method": "Plane-wave PAW DFT in VASP 6.6.1, with the potentials In_d, Ga_d_GW, Zn, O and H, at 450 eV, in a periodic amorphous cell of about 72 metal atoms, made self-consistent at the one k-point (¼, ¼, ¼). Each run begins with a rough one in PBEsol, which in a charged cell gives a BRMIX warning, as it starts from neutral atoms. Every run is a single point at a structure that r²SCAN relaxed in our DFT code, in a cell that a learned potential had quenched. A defect's structure is a minimum from a search about one site. It needn't be the lowest there, nor its charge the stable one. The cell has one defect for about 100 O, and a uniform background cancels any charge. Its O are matched to the perfect film's by the least movement, which also names any vacant site, and a distance from the defect is from the nearest of that site and its H. r²SCAN and LAK are meta-GGAs, and HSE06 is a screened hybrid. A shift is a core electron's binding energy, as XPS sees it, less its element's mean in the perfect cell. An initial-state shift has no hole, and is that of the depth of r²SCAN's 1s level, for the metals too. A shift with the hole comes from the cost in total energy of taking an electron from one atom's O 1s, In 3d, Ga 2p or Zn 2p shell and out of the cell, while the valence electrons relax, without spin, and the atoms and the other core electrons are held. That cost less the 1s level's depth is set against its mean over eight O, or two atoms of that metal, drawn at random from the perfect cell, and the difference is added to the initial-state shift. A defect's cell is aligned with the perfect one on the levels of the half of the atoms that lie furthest from the defect. The atoms described are any hydroxyl's O, the nearest metal to any H on metal and, where electrons are trapped, the nearby metal or pair of metals whose spheres gain most s electrons in r²SCAN. Beside an H, those must also match the metals that hold the electrons in our DFT code. If that leaves no O or no metal, the most changed one is added, which is that within 4 Å whose 1s level the defect moves most, up or down. In, Ga and Zn count as bonded to O within 2.65, 2.35 and 2.5 Å, and to H within 2.45, 2.2 and 2.25, and H to O within 1.3.", "film's_making": "The film is modelled by 7 cubic, periodic and stoichiometric cells of 162 atoms, with no surface and no hydrogen of their own. A learned potential cooled each from a melt, at 10 K/ps from 1,900 to 700 K, at no pressure. 5 more of this film's cells were dropped for beginning to crystallise. r²SCAN relaxed the cells to zero pressure, though a cube keeps a shear stress of about 1 GPa, and aged them: it put a vacancy (neutral, and +2) or a proton at each O, or a hydride beside each metal atom, relaxed, undid that and relaxed again, and kept any form that was over 0.04 eV lower with no O–O or metal–metal bond. A wider search can still find lower ones. A sputtered or ALD film isn't made so, and its structure may differ.", "known_errors": "An initial-state shift can have the wrong sign beside a defect: in our first 450 or so defects, r²SCAN's hole added 0.4 to 1.0 eV at a hydroxyl, and took 0.3 to 1.0 eV from a metal with trapped electrons, 0.2 ± 0.1 from a hydride's metal and 0.1 ± 0.2 from an O beside a vacancy. Beside a charged defect that was alone, with no free carriers, the shifts would be roughly 0.2 eV higher for each positive charge and lower for each negative one, which can be 100% of them, and that isn't added. The few drawn atoms leave the zero of the shifts with a hole unsure by about 0.04 eV, or 8% of a shift of 0.5 eV. In five defects' cells, a cutoff of 600 eV or four k-points moved r²SCAN's shifts by at most 0.01 eV, or 2% of their mean size. Between gases, such shifts were within about 5% of those of PySCF with all electrons, though each metal had only two or three gases. No larger cell was tried, and no second code has repeated a film.", "lab_check": "Against hydroxyls' measured O 1s shifts in eight crystalline hydroxides and oxyhydroxides, r²SCAN's were 14% (0.16 eV) off on average, mostly too small, which passes our bar of 25%. LAK's and HSE06's were 12% off. In amorphous InGaZnO₄, ZnGa₂O₄ and ZnAl₂O₄, seven separations of O 1s from a metal's line, less the same in that metal's own oxide, were 92% (0.23 eV) off in r²SCAN, which misses that bar, though the sources themselves scatter by 0.1 to 0.3 eV. The shifts of metal–metal bonds in GaSe and InSe had the right sign and were 33% too small, but are too few for a test. No shift at a vacancy or a hydride was checked.", "series": "XPS shifts: pairs of H in oxygen vacancies in amorphous In–Zn oxide (In:Zn = 1:1)", "cell": {"name": "cell 3, site 139", "atoms_with_no_defect": "In36 Zn36 O90", "side_Å": 12.68, "film's_density_g/cm³": 6.32}, "charge": "0", "hydrogen_is": "two H on metals", "metals_about_the_vacant_site_in_the_perfect_film": "In3Zn", "atoms_within_4_Å_of_the_defect_or_described_below,_by_their_numbers_in_this_cell,_xyz_in_Å": "the vacant site: 0.46 0.44 -0.10; H 161: 0.00 0.00 0.00; H 162: 0.28 2.17 -0.11; Zn 37: -1.11 1.26 0.54; In 7: 0.46 -1.70 -0.60; In 0: 1.45 3.77 -0.16; In 35: 0.23 1.43 -1.99; O 136: -1.84 1.92 -1.33; O 150: 2.30 1.73 -1.47; O 129: -0.50 4.54 0.25; O 145: 2.35 2.50 1.32; O 134: -0.84 2.15 2.24; O 111: 0.50 -0.62 -2.49; O 88: 0.51 3.62 -2.30; O 97: 0.62 -2.09 1.49; O 95: -2.32 -0.07 1.35; In 2: 3.20 0.48 -0.13; Zn 45: -0.92 -1.15 2.35; In 31: -1.44 4.03 -1.55; Zn 39: 1.01 2.31 2.74; O 73: -1.71 -2.20 -1.03; O 78: 2.68 -1.55 -0.46; Zn 61: -3.02 -1.10 -0.11; Zn 71: -1.26 -1.58 -2.83; Zn 44: -2.04 3.67 2.06; O 109: 3.56 -0.01 1.86; O 86: 0.90 -3.44 -1.67", "atoms": [{"line": "O 1s of atom 145", "is": "the most changed O within 4 Å", "neighbours_(and_how_many_O_each_metal_has)": "Zn at 1.97 Å (4 O), In at 2.10 Å (5 O), In at 2.14 Å (5 O), In at 2.62 Å (5 O)", "from_the_defect_Å": 2.54, "in_the_perfect_film": "Zn at 1.98 Å (4 O), In at 2.13 Å (5 O), In at 2.14 Å (5 O), In at 2.33 Å (5 O)", "moved_from_there_Å": 0.06, "initial-state_shift_in_r²SCAN_eV": 0.04, "of_which_the_change_from_the_perfect_film_eV": -0.27, "shift_with_the_hole_eV": {"r²SCAN": -0.17, "LAK": -0.15, "HSE06": -0.16}}, {"line": "Zn 2p of atom 37", "is": "the nearest metal to an H on metal", "neighbours": "O at 1.94, 1.97 and 2.11 Å; H at 1.77 and 1.79 Å; nearest metal In at 2.87 Å", "from_the_defect_Å": 1.77, "in_the_perfect_film": "O at 1.93, 1.96, 1.97 and 2.07 Å; nearest metal Zn at 2.82 Å", "moved_from_there_Å": 0.06, "initial-state_shift_in_r²SCAN_eV": 0.58, "of_which_the_change_from_the_perfect_film_eV": 0.64, "shift_with_the_hole_eV": {"r²SCAN": 0.01, "LAK": -0.05, "HSE06": 0.01}}], "other_atoms_within_4_Å": {"columns": "the atom (and its neighbours), its distance from the defect in Å, its initial-state shift in r²SCAN, and the change in that from the perfect film, in eV", "rows": ["In 7 (5 O and 1 H, was 6 O) 1.86 -0.24 0.20", "In 0 (5 O and 1 H, was 5 O) 1.98 0.32 0.01", "In 35 (5 O and 1 H, was 6 O) 2.02 0.16 0.12", "O 136 (In3Zn) 2.46 0.41 -0.08", "O 150 (In4) 2.47 0.19 -0.15", "O 129 (In2Zn) 2.53 -0.60 -0.06", "O 134 (Zn4) 2.60 -0.18 0.06", "O 111 (In3Zn) 2.61 0.16 0.23", "O 88 (In4) 2.64 -0.27 -0.11", "O 97 (In2Zn2) 2.64 -0.03 -0.04", "O 95 (InZn3) 2.68 -0.19 0.02", "In 2 (5 O) 2.74 0.58 0.20", "Zn 45 (4 O) 2.77 -0.04 0.10", "In 31 (5 O) 2.91 -0.19 0.06", "Zn 39 (4 O) 2.95 -0.33 -0.07", "O 73 (In2Zn2) 2.97 0.10 0.00", "O 78 (In3Zn) 3.00 0.16 0.17", "Zn 61 (4 O) 3.22 -0.08 -0.04", "Zn 71 (4 O) 3.48 -0.23 0.04", "Zn 44 (4 O, was 5 O) 3.52 -0.27 0.02", "O 109 (In4) 3.69 -0.08 0.01", "O 86 (InZn3) 3.93 -0.33 0.07"]}, "initial-state_shifts_in_r²SCAN_of_the_cell's_89_O": {"mean_change_from_the_perfect_film_of_the_13_within_4_Å_eV": -0.01, "greatest_eV": {"here": 0.73, "at_the_same_sites_in_the_perfect_film": 0.83}, "number_over_+0.8_eV": {"here": 0, "at_the_same_sites_in_the_perfect_film": 1}}, "mean_seconds_for_one_hole_on_16_vCPUs,_with_the_last_two_starting_from_r²SCAN's_orbitals": {"the start in PBEsol": 198, "r²SCAN": 517, "LAK": 529, "HSE06": 2116}, "run_times": ["r²SCAN ground state, with core levels and field gradients, in VASP, 2 runs (162 to 163 atoms): 647 to 971 s each on 16 vCPUs (AMD EPYC).", "single points with a core hole in r²SCAN, then LAK, then HSE06, in VASP, 2 runs (163 atoms): 2,965 to 3,760 s each on 16 vCPUs (AMD EPYC).", "LAK ground state, with core levels and field gradients, in VASP (163 atoms): 481 s on 16 vCPUs (AMD EPYC).", "HSE06 ground state, with core levels and field gradients, in VASP (163 atoms): 3,456 s on 16 vCPUs (AMD EPYC)."]}